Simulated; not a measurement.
{"formula": "PuAu2Zn3", "space_group": "P6/mmm", "property": "relaxed structure and formation energy", "method": {"name": "r²SCAN", "program": "dft", "known_error": "On compounds of Pa to Cm in our tests, with or without rVV10, it missed over 50 measured formation enthalpies by 0.07 to 0.08 eV per atom and 147 volumes by 2.2% on average."}, "notes": ["A learned potential took the relaxation's first steps, and DFT finished it. No distortion of lower symmetry was looked for, except any that an order of spins or orbitals brings, so the crystal may be unstable against one.", "The values with spin–orbit coupling rest on a further run, with no atom moved and the spins started along c. All the others leave it out. With Pa to Cm we haven't tested the coupling's effect on the formation energy against measurement, and it can differ much between functionals and between programs.", "The hull is built from a list of measured and predicted phases of these elements, in the same method. Most of those were relaxed by a learned potential and then loosely by DFT, which in a few left the potential's cell as it was.", "In our tests the cohesive energies of 22 transition metals missed by 0.4 eV per atom on average, and a compound carries its elements' errors in proportion.", "In our tests the cohesive energies of Th to Cm missed by up to 1 eV per atom.", "The density takes Pu's mass number as 244.", "The states at the Fermi level are averaged over about 0.1 eV.", "Our list of phases has no other structure of this formula, so none was compared.", "A partly filled 5f shell has several states in r²SCAN, and a calculation can end in one that is up to 0.1 eV per atom above the lowest, with another gap and another ranking of the magnetic orders. In our tests, r²SCAN's volumes for metals with moments on plutonium ran from 6% too small to 10% too large.", "The moments on plutonium are the spins alone, without the orbital moment, which opposes the spin and is usually as large or larger. The real moments on plutonium, and their order, may be quite different, and in many such metals they vanish. With five 5f electrons plutonium's real moment is about 1 μB at most, and with six it is zero, so a larger spin here doesn't mean a larger real moment.", "Plutonium has no stable isotope, so this crystal is radioactive.", "DFT can miss strong correlation in the 5f bands of plutonium, so the real states at the Fermi level may be quite different.", "r²SCAN can give a metal moments that are too large, or that the real one lacks, and can choose the wrong order."], "caution": "Some of these results are doubtful; see the notes after them.", "structure": {"cell": {"a": 5.413, "c": 4.385}, "sites": [["Pu", "1a", 0, 0, 0], ["Au", "2c", "1/3", "2/3", 0], ["Zn", "3g", 0.5, 0, 0.5]], "relaxed_in": "r²SCAN", "before_relaxation": {"source": "a calculated one from the Alexandria database", "space_group": "P6/mmm", "cell": {"a": 5.45, "c": 4.439}, "sites": [["Pu", "1a", 0, 0, 0], ["Au", "2c", "1/3", "2/3", 0], ["Zn", "3g", 0.5, 0, 0.5]]}}, "values": {"formation_energy_eV_per_atom": -0.41, "energy_above_hull_meV_per_atom": 0, "cohesive_energy_eV_per_atom": 2.83, "band_gap_eV": 0.0, "states_at_fermi_level_per_eV_per_atom": 1.04, "unenhanced_sommerfeld_coefficient_mJ_per_K2_per_mol_of_atoms": 2.44, "density_g_per_cm3": 12.45, "volume_Å3_per_atom": 18.54, "magnetic_order": "ferromagnetic", "kind_of_order_is_decided_in_this_method": false, "net_moment_μB_per_formula_unit": 5.96, "formation_energy_with_spin_orbit_eV_per_atom": -0.416, "band_gap_with_spin_orbit_eV": 0.0, "states_at_fermi_level_with_spin_orbit_per_eV_per_atom": 0.77, "dimensions_of_bonding": 3, "is_polar": false, "nearest_neighbours_Å": {"Au–Zn": 2.69, "Pu–Au": 3.13}, "neighbours": {"Pu": "6 Au at 3.13 Å and 12 Zn at 3.48 Å", "Au": "6 Zn at 2.69 Å, 3 Pu at 3.13 Å and 3 Au at 3.13 Å", "Zn": "4 Au at 2.69 Å, 4 Zn at 2.71 Å and 4 Pu at 3.48 Å [icosahedron]"}, "lowest_mixture_of_other_formulas": [{"formula": "PuAu2Zn9", "space_group": "I4_1/amd", "share_of_atoms": 0.667, "formation_energy_eV_per_atom": -0.278, "structure_is_from": "Alexandria"}, {"formula": "PuAu2", "space_group": "P6/mmm", "share_of_atoms": 0.333, "formation_energy_eV_per_atom": -0.664, "structure_is_by_analogy": true}], "energy_above_that_mixture_meV_per_atom": -4}, "notes_on_the_results": {"notes": ["The formation energy is relative to distorted δ-Pu (not its usual form, antiferromagnetic in r²SCAN, unlike the real metal), fcc Au and hcp Zn.", "The relaxed crystal is itself among the listed phases, one from Alexandria.", "The magnetic order is undecided, since the lowest states are too close to rank with confidence.", "Spin–orbit coupling's change in the states at the Fermi level is so large that it may come from a sharp peak in the density of states, and is then unreliable."]}, "run_times": {"relaxation_and_ground_state": ["The learned potential PET-OMat, first guess at the structure, which DFT may not use (6 atoms): 8 s on 4 vCPUs (AMD EPYC).", "r²SCAN single point, 6 runs (spin-polarised): from 24 s (6 atoms, 150 k-points) to 2.0 min (6 atoms, 1,200 k-points) on 4 vCPUs (Intel Xeon), summing to 5.6 min.", "r²SCAN single point, 4 runs (spin-polarised): from 25 s (12 atoms, 192 k-points, light settings) to 1.7 min (12 atoms, 600 k-points) on 16 vCPUs (Intel Xeon), summing to 4.2 min.", "r²SCAN relaxation, 2 runs (spin-polarised, 4 steps): 37 s (6 atoms, 441 k-points) and 4.3 min (12 atoms, 180 k-points) on 16 vCPUs (Intel Xeon).", "r²SCAN single point with band energies (6 atoms, 1,200 k-points, bands at 166 k-points, spin-polarised): 36 s on 16 vCPUs (Intel Xeon).", "r²SCAN single point with density of states (6 atoms, 189 k-points, 1,512-point k-mesh for the density of states, spin-polarised): 80 s on 4 vCPUs (Intel Xeon).", "r²SCAN+SOC single point with density of states (6 atoms, 189 k-points, 1,512-point k-mesh for the density of states): 2.7 min on 16 vCPUs (Intel Xeon).", "Together these used 3.8 vCPU-hours."]}}